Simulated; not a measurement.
{"formula": "CH3Cl3Sn", "space_group": "Pnma", "property": "effective masses", "method": {"name": "r²SCAN+rVV10 without spin–orbit coupling or phonons, as the bare bands' conductivity masses, averaged over each edge's carriers at 300 K", "program": "The DFT code and BoltzTraP2 26.3.1", "known_error": "We have no test on crystals of molecules, whose masses depend strongly on the functional, and whose real carriers often hop as small polarons."}, "notes": ["A carrier's mass is the harmonic mean over directions.", "The distance to the next band is the least at one k-point, among the states within 0.1 eV of the edge.", "The remaining notes are on the crystal's structure and ground state.", "In a crystal of molecules, the gap in r²SCAN+rVV10 was typically 35 to 45% narrower than by G₀W₀ in our tests."], "values": {"electron_mass_mₑ": 0.78, "electron_masses_by_direction_mₑ": {"along a": 0.73, "along b": 0.73, "along c": 0.89}, "electron_density_of_states_mass_mₑ": 0.74, "effective_density_of_conduction_states_at_300_K_per_cm3": 1.6e+19, "conduction_bottom_at": "Γ", "distance_to_the_next_conduction_band_eV": 0.38, "hole_mass_mₑ": 2.3, "hole_masses_by_direction_mₑ": {"along a": 0.84, "along c": 12, "along b": 16}, "hole_density_of_states_mass_mₑ": 4.4, "effective_density_of_valence_states_at_300_K_per_cm3": 2.3e+20, "valence_top_at": "Γ", "distance_to_the_next_valence_band_eV": 0.0}, "structure": {"cell": {"a": 6.317, "b": 9.497, "c": 10.169}, "sites": [["Sn", "4c", -0.0002, 0.25, 0.0249], ["C", "4c", 0.1647, 0.25, 0.477], ["H", "4c", 0.115, 0.25, 0.3746], ["H", "8d", 0.1127, 0.1555, 0.5278], ["Cl", "4c", 0.197, 0.25, 0.8322], ["Cl", "8d", 0.149, 0.0633, 0.1455]], "relaxed_in": "r²SCAN+rVV10", "starting_structure": "a measured one from the Crystallography Open Database"}, "ground_state": {"method": "r²SCAN+rVV10", "program": "dft", "energy_above_hull_meV_per_atom": 42, "magnetic_order": "none"}, "notes_on_the_results": {"notes": ["The remaining notes are on the crystal's structure and ground state.", "Its volume ends 6% smaller than in the measured structure from which it began. The calculation leaves out thermal and zero-point expansion."]}, "run_times": {"this_property": ["r²SCAN+rVV10 single point with band energies, 5 runs (32 atoms, 16 k-points): from 14 s (bands at 24 k-points) to 79 s (bands at 136 k-points) on 16 vCPUs (Intel Xeon), summing to 4.3 min.", "BoltzTraP2, band interpolation and Boltzmann transport (32 atoms, 11 bands, 384 irreducible k-points): 4 s on 4 vCPUs (AMD EPYC).", "Together these used 69 vCPU-minutes."]}}